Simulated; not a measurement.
{"formula": "Mg3In2Se6", "space_group": "R3", "property": "Raman spectrum", "method": {"name": "harmonic modes at Γ, from force constants by displacements in r²SCAN+rVV10, and Born charges and Raman tensors by perturbation theory in r²SCAN, with Placzek's formula for a powder's areas at 532 nm and 300 K, off resonance", "program": "The DFT code, with our own scripts for the modes, their symmetries and their areas", "known_error": "In our tests on 40 insulators, half of 110 measured Raman lines were met within 1.4%, and nine in ten within 7%; the line of largest area was the one that is measured strongest in 8 of 10 crystals (whose spectra we took from memory), and no efficiency was set against a measured one."}, "notes": ["Strongest means of largest area. Widths aren't calculated, and a narrow line may stand taller.", "Only a few kinds of bond are examined in naming a mode's motion, so it may also stretch others.", "The remaining notes are on the crystal's structure and ground state.", "The gap in r²SCAN+rVV10 is typically 20 to 30% too narrow, by our tests."], "caution": "Some of these results are doubtful; see the notes after them.", "structure": {"cell": {"a": 7.226, "c": 20.198}, "sites": [["Mg", "9b", 0.0021, 0.3171, 0], ["In", "3a", 0, 0, 0.1636], ["In", "3a", 0, 0, 0.4993], ["Se", "3a", 0, 0, 0.2941], ["Se", "3a", 0, 0, 0.6287], ["Se", "3a", 0, 0, 0.9525], ["Se", "9b", 0.0223, 0.3542, 0.4614]], "relaxed_in": "r²SCAN+rVV10", "starting_structure": "a calculated one, made by putting other elements into a structure from the Materials Project or the Crystallography Open Database and relaxing it with the learned potential PET-OMat"}, "values": {"lines_allowed_by_symmetry": 20, "strongest_line_cm-1": 117, "strongest_line_percent_of_area": 50, "strongest_line_efficiency_1e-9_per_cm_per_sr": 1900, "total_efficiency_1e-9_per_cm_per_sr": 3900, "lines": [{"frequency_cm-1": 46, "symmetry": "E", "area_percent_of_strongest": null, "kinetic_energy_and_motion": "Se 65%, In 21%"}, {"frequency_cm-1": 51, "symmetry": "A", "area_percent_of_strongest": 3, "kinetic_energy_and_motion": "Se 54%, In 41%"}, {"frequency_cm-1": 63, "symmetry": "A", "area_percent_of_strongest": 21, "kinetic_energy_and_motion": "Se 59%, In 36%"}, {"frequency_cm-1": 71, "symmetry": "E", "area_percent_of_strongest": 2, "kinetic_energy_and_motion": "Se 68%, Mg 17%, In 15%"}, {"frequency_cm-1": 83, "symmetry": "E", "area_percent_of_strongest": 15, "kinetic_energy_and_motion": "Se 54%, In 44%"}, {"frequency_cm-1": 112, "symmetry": "E", "area_percent_of_strongest": 1, "kinetic_energy_and_motion": "Se 76%, Mg 22%"}, {"frequency_cm-1": 117, "symmetry": "A", "area_percent_of_strongest": 100, "kinetic_energy_and_motion": "Se 94%"}, {"frequency_cm-1": 163, "symmetry": "E", "area_percent_of_strongest": 1, "kinetic_energy_and_motion": "Se 94%"}, {"frequency_cm-1": 168, "symmetry": "A", "area_percent_of_strongest": 35, "kinetic_energy_and_motion": "Se 84%"}, {"frequency_cm-1": 185, "symmetry": "A", "area_percent_of_strongest": "<1", "kinetic_energy_and_motion": "Se 89%; stretches In–Se"}, {"frequency_cm-1": 190, "symmetry": "A", "area_percent_of_strongest": 3, "kinetic_energy_and_motion": "Se 73%, In 27%; stretches In–Se"}, {"frequency_cm-1": 200, "symmetry": "A", "area_percent_of_strongest": 5, "kinetic_energy_and_motion": "Se 67%, In 33%; stretches In–Se"}, {"frequency_cm-1": 201, "symmetry": "E", "area_percent_of_strongest": 3, "kinetic_energy_and_motion": "Se 54%, In 46%; stretches In–Se"}, {"frequency_cm-1": 211, "symmetry": "E", "area_percent_of_strongest": 7, "kinetic_energy_and_motion": "Se 64%, In 36%; stretches In–Se"}, {"frequency_cm-1": 251, "symmetry": "E", "area_percent_of_strongest": "<1", "kinetic_energy_and_motion": "Mg 78%, Se 21%; stretches Mg–Se"}, {"frequency_cm-1": 258, "symmetry": "A", "area_percent_of_strongest": "<1", "kinetic_energy_and_motion": "Mg 92%; stretches Mg–Se"}, {"frequency_cm-1": 268, "symmetry": "E", "area_percent_of_strongest": "<1", "kinetic_energy_and_motion": "Mg 77%, Se 23%; stretches Mg–Se"}, {"frequency_cm-1": 273, "symmetry": "A", "area_percent_of_strongest": "<1", "kinetic_energy_and_motion": "Mg 92%; stretches Mg–Se"}, {"frequency_cm-1": 325, "symmetry": "E", "area_percent_of_strongest": 1, "kinetic_energy_and_motion": "Mg 79%, Se 21%; stretches Mg–Se"}, {"frequency_cm-1": 335, "symmetry": "A", "area_percent_of_strongest": 3, "kinetic_energy_and_motion": "Mg 92%; stretches Mg–Se"}], "optical_modes_by_where_symmetry_allows_them": {"Raman and infrared": "10A + 10E"}, "mean_electronic_permittivity": 5.33}, "ground_state": {"method": "r²SCAN+rVV10", "program": "dft", "energy_above_hull_meV_per_atom": 39, "magnetic_order": "none"}, "notes_on_the_results": {"notes": ["Its lines under 50 cm⁻¹ aren't counted among the strongest, in the shares or in the efficiencies. They lie close to the laser's own line, and their areas go nearly as the inverse square of an unsure frequency. As calculated, and in percent of the strongest line above 50 cm⁻¹, the area is 11 at 46 cm⁻¹.", "In the vibration at 117 cm⁻¹, with the largest move of an atom taken as 0.1 Å, the first-order changes of length include +0.01 to +0.03 Å for Mg–Se (2.48 to 2.60 Å long, and changing most at 2.60) and +0.01 to +0.03 Å for In–Se (2.60 to 2.64 Å long, and changing most at 2.60).", "For the three strongest lines above 50 cm⁻¹, the sites with at least 15% of the kinetic energy are: Se4 (64%) and Se3 (29%) in the A line at 117 cm⁻¹; Se4 (73%) in the A line at 168 cm⁻¹; In2 (35%), Se3 (21%), Se4 (18%) and Se2 (17%) in the A line at 63 cm⁻¹. An element's sites are numbered in the structure's order.", "With a least direct gap of only 1.50 eV in r²SCAN+rVV10, the Raman strengths are rough, and in our test a gap of 1.2 eV gave ZnO the wrong strongest line. They grow fast as a gap narrows, so any error in the gap shows in them, and a laser of 2.33 eV that is near the real gap, or above it, gives other strengths, by resonance.", "Polar modes are given at their transverse frequencies, with only the Raman area that is scattered within about 15 cm⁻¹ of those. Their longitudinal and oblique waves scatter at other frequencies, up to 341 cm⁻¹, and are left out of the lines, the total and the shares.", "A separate calculation of its harmonic spectrum, by frozen waves, found no imaginary mode at its own wavevectors."]}, "run_times": {"this_property": ["r²SCAN+rVV10 finite-difference Γ-point phonons with their ground state (11 atoms, 4×4×4 k-mesh): 2.5 min on 16 vCPUs (AMD EPYC).", "r²SCAN DFPT permittivity and Born charges with their ground state (11 atoms, 4×4×4 k-mesh, further k-points of its own for the field's response): 4.0 min on 4 vCPUs (AMD EPYC).", "r²SCAN DFPT Raman tensors and χ⁽²⁾ with their ground state (11 atoms, 4×4×4 k-mesh, 6×6×6 k-mesh for the density and further k-points of its own for the field's response): 6.0 min on 16 vCPUs (AMD EPYC).", "Together these used 2.5 vCPU-hours."]}}